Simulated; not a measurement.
{"formula": "Ti4GaC3", "space_group": "P6_3/mmc", "property": "electric field gradients and quadrupole couplings", "method": {"name": "r²SCAN", "program": "dft", "known_error": "In our tests on 74 crystals, 83 quadrupole couplings of various elements lay typically 10% from the measured ones, and within 25% four times in five, though small ones can be far off."}, "notes": ["The gradients are for atoms at rest. Vzz is the tensor's principal value of largest size. A coupling is the size of eQVzz/h, for the isotope's tabulated quadrupole moment Q (Stone, IAEA, INDC(NDS)-0833, 2021). A site's number counts its element's sites in the structure's order."], "values": {"sites": {"Ti1": {"Vzz_1e21_V_per_m2": 2.6, "asymmetry": 0.0, "isotope": "49Ti", "quadrupole_coupling_size_MHz": 15.5, "highest_NQR_line_MHz": 3.33}, "Ti2": {"Vzz_1e21_V_per_m2": -0.07, "asymmetry": 0.0, "isotope": "49Ti", "quadrupole_coupling_size_MHz": 0.404, "highest_NQR_line_MHz": 0.087}, "Ga": {"Vzz_1e21_V_per_m2": -15.0, "asymmetry": 0.0, "Vzz_axis": "along c", "isotope": "69Ga", "quadrupole_coupling_size_MHz": 62.0, "highest_NQR_line_MHz": 31.0}, "C1": {"Vzz_1e21_V_per_m2": 0.48, "asymmetry": 0.0}, "C2": {"Vzz_1e21_V_per_m2": 0.47, "asymmetry": 0.0}}}, "structure": {"cell": {"a": 3.08, "c": 23.174}, "sites": [["Ti", "4e", 0, 0, 0.1554], ["Ti", "4f", "1/3", "2/3", 0.0517], ["Ga", "2c", "1/3", "2/3", 0.25], ["C", "2a", 0, 0, 0], ["C", "4f", "1/3", "2/3", 0.6099]], "relaxed_in": "r²SCAN", "starting_structure": "a calculated one from the Materials Project"}, "ground_state": {"method": "r²SCAN", "program": "dft", "energy_above_hull_meV_per_atom": 0, "magnetic_order": "none"}, "notes_on_the_results": {"notes": ["By Löwdin's projections, Ga's p orbital along the axis of Vzz holds 1.06 electrons, and the two across it 0.66 each on average. These counts move charge from anions to cations, so they compare only between sites with like neighbours, and to about 0.03 electron. In our tests such counts followed large changes of a gradient, but not always those of about 10%.", "At Ti1, Ti2, C1 and C2, a coarser mesh of k-points may change the gradient by up to a quarter, or by 0.04 × 10²¹ V/m² where it is small."]}, "run_times": {"this_property": ["r²SCAN single point with electric field gradients (16 atoms, 1,323 k-points): 8 s on 16 vCPUs (AMD EPYC).", "r²SCAN single point with electric field gradients (16 atoms, 768 k-points): 17 s on 4 vCPUs (AMD EPYC).", "r²SCAN single point (16 atoms, 768 k-points): 28 s on 4 vCPUs (AMD EPYC).", "Together these used 5.1 vCPU-minutes."]}}